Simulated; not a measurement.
{"formula": "NiRuTeO6", "space_group": "P-31c", "property": "magnetic moments under pressure", "method": {"name": "r²SCAN+U (U = 2.4 eV on Ni), from cells of slightly less and more volume with the shape and atoms relaxed, at 0 K", "program": "dft", "known_error": "In our tests of r²SCAN on three strongly magnetic metals, the net moment's fall with pressure was within 12% of the measured one in two of them, but three times too small in YFe₂, and in 29 crystals whose d ln m/d ln V was 1 or more, another meta-GGA found no magnetic order in half, and typically differed by a factor of two in the rest."}, "notes": ["The values leave out spin–orbit coupling.", "The remaining notes are on the crystal's structure and ground state.", "The magnetic orders were compared without spin–orbit coupling, which is strong on Ru, and can change which is lowest.", "r²SCAN+U can choose the wrong magnetic order, or give one to a crystal that really has none."], "caution": "Some of these results are doubtful; see the notes after them.", "values": {"log_moment_slope_with_log_volume": 0.28, "hydrostatic_bulk_modulus_GPa": 142}, "structure": {"cell": {"a": 5.115, "c": 8.743}, "sites": [["Ni", "2b", 0, 0, 0], ["Ru", "2c", "1/3", "2/3", 0.25], ["Te", "2d", "2/3", "1/3", 0.25], ["O", "12i", 0.0032, 0.3498, 0.6309]], "relaxed_in": "r²SCAN+U (U = 2.4 eV on Ni)", "starting_structure": "a calculated one from the Alexandria database"}, "ground_state": {"method": "r²SCAN+U", "program": "dft", "energy_above_hull_meV_per_atom": 73, "magnetic_order": "ferrimagnetic"}, "notes_on_the_results": {"notes": ["With 2% less and more volume (steps of 0.02 in ln V), and the shape and atoms relaxed, in the same magnetic order, the pressure changes by +2.99 and −2.70 GPa, which is a bulk modulus of 142 GPa. Each 1% of volume changes a by 0.19% and c by 0.61%.", "The integral of the spin density's size, which is 0.42 μB per atom, changes by −0.56% when squeezed and by +0.54% when stretched, so d ln m/d ln V is 0.28.", "Its elastic constants didn't settle whether the structure is mechanically stable, and these results are for it with its symmetry kept.", "The remaining notes are on the crystal's structure and ground state.", "The Ru ions lie on a symmetry axis and, by a rough count from the net moment, may have their d level partly filled, and no run started from a Jahn–Teller distortion that alternates from ion to ion. So r²SCAN+U could have missed a gap that needs such a distortion, or an order of the orbitals or charges.", "The crystal comes out as a metal with its U, which suits insulators: a U favours moments, and an order of charges or orbitals that would open a gap can be missed."]}, "run_times": {"this_property": ["r²SCAN+U relaxation in a fixed cell, 5 runs (18 atoms, 600 k-points, spin-polarised): from 30 s (2 steps) to 43 s (4 steps) on 16 vCPUs (AMD EPYC), summing to 3.2 min."]}}